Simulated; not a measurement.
{"formula": "Zr2Mn4Ga3C3", "space_group": "C2/c", "property": "altermagnetism and spin splitting", "method": {"name": "r²SCAN", "program": "dft", "known_error": "Its classing of a given order agreed with a second analysis for all 137 antiferromagnets in our tests, so it is as sure as the calculated order and structure."}, "notes": ["The remaining notes are on the crystal's structure and ground state.", "r²SCAN can give a metal moments that are too large, or that the real one lacks, and can choose the wrong order."], "caution": "Some of these results are doubtful; see the notes after them.", "structure": {"cell": {"a": 9.064, "b": 5.243, "c": 13.119, "beta": 103.17}, "sites": [["Zr", "8f", 0.0446, 0.0856, 0.8876], ["Mn", "8f", 0.1079, 0.411, 0.0773], ["Mn", "8f", 0.2238, 0.4152, 0.422], ["Ga", "4e", 0, 0.4339, 0.25], ["Ga", "8f", 0.2421, 0.1564, 0.2498], ["C", "4c", 0.25, 0.25, 0], ["C", "8f", 0.0871, 0.2548, 0.501]], "relaxed_in": "r²SCAN", "starting_structure": "a calculated one from the Open Quantum Materials Database"}, "values": {"is_altermagnet": false, "largest_spin_moment_within_a_sphere_μB": 2.39, "best_other_order_less_best_altermagnet_meV_per_magnetic_atom": -0.5}, "ground_state": {"method": "r²SCAN", "program": "dft", "energy_above_hull_meV_per_atom": 40, "magnetic_order": "antiferromagnetic"}, "notes_on_the_results": {"notes": ["In the calculated order, spins are opposed in all of the Mn1–Mn1 pairs at 2.65 Å and in all of the Mn1–Mn2 pairs at 2.66 Å. An element's sites are numbered as they come in the structure. The real crystal's pattern can be another.", "It isn't an altermagnet, since a translation takes one spin's atoms to the other's, which makes the two spins' bands the same at every k-point. Of the orders that were searched, the best altermagnet lies within 4 meV per Mn of it, which is too close to rank. That compares the best order of each sort on the structure and k-points of the search's rougher runs, and so leaves out what each gains by relaxing.", "The remaining notes are on the crystal's structure and ground state.", "Against the structure on which the magnetic orders were first compared, the lowest one's relaxation shifts atoms by up to 0.05 Å."]}}